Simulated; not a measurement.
{"formula": "Li4Cr3Sn2V3O16", "space_group": "P1", "property": "altermagnetism and spin splitting", "method": {"name": "r²SCAN+U (U = 1 eV on Cr and 1 eV on V)", "program": "dft", "known_error": "Its classing of a given order agreed with a second analysis for all 137 antiferromagnets in our tests, so it is as sure as the calculated order and structure."}, "notes": ["The values leave out spin–orbit coupling.", "The remaining notes are on the crystal's structure and ground state.", "In our tests on oxides, the gap in r²SCAN with a U missed measured ones by 0.5 eV on average, and was about as often too wide as too narrow.", "r²SCAN+U can choose the wrong magnetic order, or give one to a crystal that really has none."], "structure": {"cell": {"a": 5.83, "b": 5.876, "c": 9.65, "alpha": 89.8, "beta": 89.55, "gamma": 60.12}, "sites": [["Li", "1a", 0, 0, 0], ["Li", "1a", -0.0008, 1.0006, 0.502], ["Li", "1a", 0.343, 0.3315, 0.1004], ["Li", "1a", 0.6751, 0.6682, 0.5983], ["Cr", "1a", 0.1732, 0.1698, 0.7806], ["Cr", "1a", 0.3433, 0.8297, 0.2815], ["Cr", "1a", 0.8337, 0.34, 0.281], ["Sn", "1a", 0.3321, 0.3339, 0.5013], ["Sn", "1a", 0.6693, 0.6631, 0.003], ["V", "1a", 0.1761, 0.656, 0.783], ["V", "1a", 0.6565, 0.1766, 0.7753], ["V", "1a", 0.8326, 0.829, 0.2752], ["O", "1a", 0.0388, 0.4809, 0.6575], ["O", "1a", 0.1619, 0.6809, 0.396], ["O", "1a", 0.1616, 0.1586, 0.395], ["O", "1a", 0.3254, 0.8348, 0.8921], ["O", "1a", 0.3628, 0.3109, 0.8914], ["O", "1a", 0.4909, 0.0348, 0.6549], ["O", "1a", 0.4934, 0.4804, 0.6539], ["O", "1a", 0.5205, 0.5181, 0.1581], ["O", "1a", 0.5256, 0.9652, 0.1563], ["O", "1a", 0.6818, 0.6769, 0.3863], ["O", "1a", 0.6811, 0.1603, 0.3934], ["O", "1a", 0.8438, 0.3183, 0.8967], ["O", "1a", 0.8465, 0.8321, 0.8925], ["O", "1a", 0.9729, 0.521, 0.1569], ["O", "1a", 0.9898, 0.0099, 0.6884], ["O", "1a", 0.9981, 0.9934, 0.1869]], "relaxed_in": "r²SCAN+U (U = 1 eV on Cr and 1 eV on V)", "starting_structure": "a calculated one from the Materials Project"}, "values": {"is_altermagnet": false, "largest_spin_moment_within_a_sphere_μB": 2.41}, "ground_state": {"method": "r²SCAN+U", "program": "dft", "energy_above_hull_meV_per_atom": 10, "magnetic_order": "antiferromagnetic"}, "notes_on_the_results": {"notes": ["In the calculated order, spins are parallel out to 2.81 Å, and opposed in all of the Cr1–V2 pairs at 2.84 Å and in all of the Cr2–V3 pairs at 2.85 Å. An element's sites are numbered as they come in the structure. The real crystal's pattern can be another.", "It isn't an altermagnet, since a translation takes one spin's atoms to the other's, which makes the two spins' bands the same at every k-point. None of the orders that were searched is one."]}}